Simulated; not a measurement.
{"formula": "Cs4RbZn3F12", "space_group": "Im-3m", "property": "relaxed structure and formation energy", "method": {"name": "r²SCAN", "program": "dft", "known_error": "On oxides and halides in our tests, it missed measured formation enthalpies by 0.07 eV per atom and volumes by 1% on average. Its competing phases and elements may have used any of our builds. Put on one zero, their energies agreed within 0.13 meV per atom in nine of ten, but about one magnetic run in fifty ended in another state."}, "notes": ["A learned potential took the relaxation's first steps, and DFT finished it. No distortion of lower symmetry was looked for, except any that an order of spins or orbitals brings, so the crystal may be unstable against one.", "The hull is built from a list of measured and predicted phases of these elements, in the same method. Most of those were relaxed by a learned potential and then loosely by DFT, which in a few left the potential's cell as it was.", "The states at the Fermi level are averaged over about 0.1 eV.", "A label such as F1 counts that element's sites, in the structure's order.", "The formation energy is relative to bcc Cs, bcc Rb, hcp Zn and F₂ molecules.", "Our list of phases has no other structure of this formula, so none was compared.", "Without a U, r²SCAN can turn an insulating oxide or halide with moments into a metal.", "r²SCAN can give a metal moments that are too large, or that the real one lacks, and can choose the wrong order."], "caution": "Some of these results are doubtful; see the notes after them.", "structure": {"cell": {"a": 8.82}, "sites": [["Cs", "8c", 0.25, 0.25, 0.25], ["Rb", "2a", 0, 0, 0], ["Zn", "6b", 0, 0.5, 0.5], ["F", "12d", 0.25, 0, 0.5], ["F", "12e", 0.2918, 0, 0]], "relaxed_in": "r²SCAN", "before_relaxation": {"source": "a calculated one from the Alexandria database", "space_group": "Im-3m", "cell": {"a": 8.985}, "sites": [["Cs", "8c", 0.25, 0.25, 0.25], ["Rb", "2a", 0, 0, 0], ["Zn", "6b", 0, 0.5, 0.5], ["F", "12d", 0.25, 0, 0.5], ["F", "12e", 0.291, 0, 0]]}}, "values": {"formation_energy_eV_per_atom": -2.693, "energy_above_hull_meV_per_atom": 26, "cohesive_energy_eV_per_atom": 3.62, "band_gap_eV": 0.0, "states_at_fermi_level_per_eV_per_atom": 0.22, "unenhanced_sommerfeld_coefficient_mJ_per_K2_per_mol_of_atoms": 0.52, "density_g_per_cm3": 5.04, "volume_Å3_per_atom": 17.15, "magnetic_order": "ferromagnetic", "kind_of_order_is_decided_in_this_method": false, "net_moment_μB_per_formula_unit": 1.0, "dimensions_of_bonding": 3, "is_polar": false, "nearest_neighbours_Å": {"Zn–F": 1.84, "Rb–F": 2.57, "Cs–F": 3.12}, "neighbours": {"Cs": "12 F (6 at 3.12 and 6 at 3.14 Å) [CsF₁₂ cuboctahedron]", "Rb": "6 F at 2.57 Å [RbF₆ octahedron]", "Zn": "6 F (2 at 1.84 and 4 at 2.21 Å, the nearest two 180° apart) [ZnF₆ octahedron, uneven bonds]", "F1": "2 Zn at 2.21 Å (180° apart) and 4 Cs at 3.12 Å", "F2": "1 Zn at 1.84 Å, 1 Rb at 2.57 Å and 4 Cs at 3.14 Å"}, "shortest_distances_of_other_pairs_Å": {"Cs–Rb": 3.82, "Cs–Zn": 3.82}, "lowest_mixture_of_other_formulas": [{"formula": "Cs2ZnF5", "space_group": "P4/mmm", "share_of_atoms": 0.4, "formation_energy_eV_per_atom": -2.551, "structure_is_from": "Alexandria"}, {"formula": "Cs7Zn4F15", "space_group": "P2_1/c", "share_of_atoms": 0.26, "formation_energy_eV_per_atom": -2.836, "structure_is_by_analogy": true}, {"formula": "Rb4Zn3F10", "space_group": "I4/mmm", "share_of_atoms": 0.212, "formation_energy_eV_per_atom": -2.833, "structure_is_from": "Alexandria"}, {"formula": "Cs4Zn3F10", "space_group": "Cmce", "share_of_atoms": 0.128, "formation_energy_eV_per_atom": -2.819, "structure_is_from": "the Materials Project"}], "energy_above_that_mixture_meV_per_atom": 26}, "notes_on_the_results": {"notes": ["A rougher run with slight opposed spins ended close enough in energy to parallel spins that those may not be the lowest, so the kind of order isn't decided.", "Through its 6 F, Zn shares corners with 4 Zn (Zn–F–Zn 180°). That count leaves out Cs and Rb.", "Its Fermi level lies about 0.2 eV below a gap of about 5.8 eV, with 1 hole between them for every 20 atoms. A functional without exact exchange, or a high symmetry, can spread out a carrier that the real crystal traps."]}, "run_times": {"relaxation_and_ground_state": ["The learned potential PET-MAD, first guess at the structure, which DFT may not use (20 atoms): 11 s on 4 vCPUs (AMD EPYC).", "r²SCAN single point, 6 runs (20 atoms): from 12 s (3×3×3 k-mesh, spin-polarised) to 32 s (4×4×4 k-mesh, spin-polarised, light settings) on 4 vCPUs (Intel Xeon), summing to 2.1 min.", "r²SCAN single point, 3 runs (spin-polarised): from 17 s (20 atoms, 7×7×7 k-mesh) to 32 s (40 atoms, 32 k-points, light settings) on 16 vCPUs (Intel Xeon), summing to 71 s.", "r²SCAN relaxation (20 atoms, 5×5×5 k-mesh, spin-polarised, 5 steps): 15 s on 16 vCPUs (Intel Xeon).", "r²SCAN single point with band energies, 2 runs (20 atoms, 7×7×7 k-mesh, spin-polarised): 15 s (bands at 23 k-points) and 29 s (bands at 47 k-points) on 16 vCPUs (Intel Xeon).", "Together these used 44 vCPU-minutes."]}}